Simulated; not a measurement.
{"formula": "Sc2As", "space_group": "Pnma", "property": "magnetic ground state among collinear orders", "method": {"name": "r²SCAN", "program": "dft", "known_error": "On metals with no moment on V to Ni or in an f shell in our tests, it told rightly whether a magnet has a net moment or is an antiferromagnet in 4 of 7, gave moments to 7 of 18 that have no magnetic order, and made weak magnets' moments several times too large. Its competing phases and elements may have used any of our builds. Put on one zero, their energies agreed within 0.13 meV per atom in nine of ten, but about one magnetic run in fifty ended in another state."}, "notes": ["The moments are spins alone, and a site's is that within a sphere whose radius is about 0.4 of its atom's shortest bond.", "A label such as Sc1 counts that element's sites, in the structure's order.", "The polarisation is averaged over about 0.1 eV."], "caution": "Some of these results are doubtful; see the notes after them.", "structure": {"cell": {"a": 7.054, "b": 3.963, "c": 8.58}, "sites": [["Sc", "4c", 0.0468, 0.25, 0.1698], ["Sc", "4c", 0.1325, 0.25, 0.5592], ["As", "4c", 0.2407, 0.25, 0.8644]], "relaxed_in": "r²SCAN", "starting_structure": "a calculated one from the Alexandria database"}, "values": {"magnetic_order": "ferromagnetic", "kind_of_order_is_decided_in_this_method": true, "net_moment_μB_per_formula_unit": 0.98, "magnetisation_T": 0.19, "site_moments_μB": {"Sc1": 0.24, "Sc2": 0.33}, "spin_polarisation_at_fermi_level_percent": 8, "list_of_orders": [{"order": "parallel spins", "energy_meV_per_magnetic_atom": 0}, {"order": "spins opposed in half of the Sc2–Sc2 pairs at 2.91 Å, half of the Sc1–Sc2 pairs at 3.31 Å and all at 3.40 Å (0.2 μB on only half of the Sc)", "energy_meV_per_magnetic_atom": 17.3}, {"order": "spins opposed in half of the Sc2–Sc2 pairs at 2.91 Å, half of the Sc1–Sc2 pairs at 3.31 Å and none at 3.40 Å (0.2 μB on only half of the Sc)", "energy_meV_per_magnetic_atom": 17.9}]}, "ground_state": {"method": "r²SCAN", "program": "dft", "energy_above_hull_meV_per_atom": 41}, "notes_on_the_results": {"notes": ["By their coarse meshes of k-points, the list's energies can be several meV off.", "Another structure of this formula, one built by analogy with a form of Sc₂Sb, in space group P4/nmm, lies 39 meV per atom below the crystal.", "DFT often gives a metal weak moments that the real one lacks, so this one's may not be real.", "This is the lowest state found from 18 collinear starts. The list's distances and energies, per Sc, are from rougher runs with fewer k-points, on the structure relaxed from parallel spins. With the two compared states relaxed and with the full k-points, the best other state lies 4.5 meV per Sc higher. The list leaves out further states, from +18.5 up.", "The best other state, which lay at +23 meV per Sc in the rougher runs, has relaxed into a structure that differs from the ground state's by a strain of up to 2.4% and shifts of up to 0.09 Å. A start with parallel spins that is relaxed from there reaches no clearly lower form."]}}